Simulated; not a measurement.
{"formula": "Mg3Ag4Zn2", "space_group": "C2/m", "property": "optical response and colour of a metal", "method": {"name": "r²SCAN", "program": "dft", "known_error": "In our tests on 21 metals, its reflectance near 633 nm missed the measured one by 4 percentage points in the median, but by 19 to 28 in copper, TiN and AuAl₂, and in an earlier test by 38 in VN."}, "notes": ["The spectrum is that of independent particles, without local fields or spin–orbit coupling. The free electrons' damping isn't calculated, but taken as 0.1 eV. The transitions between bands are smeared by 0.1 eV, and their lifetimes, which would smooth peaks and dips, are left out.", "A reflectance is a flat surface's at normal incidence, and the colour is that of its mirror reflection in daylight. They and ε are means over polarisations. The film is free-standing and has that mean ε, and the sunlight is AM1.5G. The sphere is far smaller than the wavelength, and a value for a range is a mean over photon energy. The dip is the lowest clear local minimum from 390 to 750 nm, and its place is only rough.", "r²SCAN puts the filled d bands of Ag too high, so any transitions from them begin too low, in a true metal by some tenths of an eV.", "The lowest plasmon is taken as the first energy at which ε₁ rises through zero with an ε₂ under 2, or under 5 if that zero is sharp. The strongest peak of energy loss can lie far higher."], "structure": {"cell": {"a": 7.924, "b": 4.565, "c": 8.447, "beta": 89.74}, "sites": [["Mg", "2a", 0, 0, 0], ["Mg", "4i", 0.3333, 0, 0.5719], ["Ag", "4i", 0.0003, 0, 0.3306], ["Ag", "4i", 0.3335, 0, 0.8951], ["Zn", "4i", 0.3334, 0, 0.2218]], "relaxed_in": "r²SCAN", "starting_structure": "a calculated one from the Alexandria database"}, "values": {"unscreened_plasma_energy_of_free_electrons_eV": 7.98, "least_unscreened_plasma_energy_over_polarisations_eV": 7.36, "polarisation_of_plasmon_and_onset": "in the direction in which the crystal conducts best", "lowest_plasmon_eV": 7.94, "interband_onset_eV": null, "reflectance_percent": {"450 nm": 63, "550 nm": 55, "633 nm": 53, "650 nm": 62}, "permittivity_at_633_nm": {"ε1": -3.4, "ε2": 6.8}, "dip_in_reflectance": {"wavelength_nm": 610, "reflectance_percent": 47}, "interband_ε2": {"0.5 eV": 60, "0.75 eV": 19, "1 eV": 7.3, "1.25 eV": 4.8, "1.5 eV": 3.0, "2 eV": 7.7, "3 eV": 13, "5 eV": 2.3}, "plasmonic_quality_−ε1/ε2_at_633_nm": 0.5, "colour_CIELAB": {"L*": 78, "a*": 0, "b*": -9, "C*": 9}, "sunlight_absorbed_by_an_opaque_piece_percent": 22, "daylight_through_a_10_nm_film_percent": 30, "width_of_hyperbolic_range_eV": 0.0, "absorption_of_a_small_sphere_in_water_um2_per_um3": {"400 to 700 nm": 18, "700 to 1350 nm": 1.6}, "mean_interband_ε2_from_800_to_2500_nm": 14}, "ground_state": {"method": "r²SCAN", "program": "dft", "energy_above_hull_meV_per_atom": 44, "magnetic_order": "none"}, "notes_on_the_results": {"notes": ["The free electrons' plasma energy is 7.98 eV (8.3 along b, 8.3 along a and 7.4 along c). The plasmon is given for light polarised in the direction in which the crystal conducts best. With the transitions between bands, the lowest plasmon lies at 7.94 eV, where that polarisation's ε₁ rises through zero and ε₂, with the free electrons' part, is 1.6.", "Up to 8 eV, the mean ε₂ of the transitions between bands has a local peak of 17 at 2.5 eV. For light polarised in the direction in which the crystal conducts best, the ε₂ of the transitions between bands is already over 1 at 0.3 eV, the lowest energy that is looked at, so no onset is given. A clear window, in which it stays under 1 just above the plasmon, is looked for only where the plasmon lies under 5 eV.", "At 633 nm, by axis, ε is −5.5 + 5.6i along a, −5.3 + 5.7i along b and 0.47 + 9.2i along c. Depending on the polarisation, the reflectance runs from 40 to 61%, a contrast of 21 points.", "Between 0.5 and 5 eV, a small sphere of it in water absorbs with its most prominent peak at 4.88 eV, where its cross-section for each volume is 220 μm² per μm³ and ε is −3.3 + 2.3i. The sphere's plasmon needs ε₁ near −3.5 and a small ε₂.", "From 1.95 eV to 2.12 eV, ε₁ is negative for one polarisation and positive for another. But to count as hyperbolic it has to be larger in size than ε₂ in both, and no such range is 0.05 eV wide. Within that stretch it comes nearest at 2.00 eV, where ε is −4.0 + 6.8i along a and 1.4 + 12i along c.", "The remaining notes are on the crystal's structure and ground state.", "The crystal's structure is within 0.1 Å of space group P-3m1."]}, "run_times": {"this_property": ["r²SCAN single point with independent-particle optics (9 atoms, 432 k-points, 216-point k-mesh for the optics, 113 bands, k·p interpolation between the k-points): 2.3 min on 4 vCPUs (AMD EPYC)."]}}